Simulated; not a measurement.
{"series": "Exchange of hydroxide, oxide or water for HF, to give Zr(IV) with n × fluoride, at a net charge of 0", "what_changes": "the number of ligands, n", "about": "These values are gathered from the members' own records, and the series may have further members that aren't given here. A pair of members is compared in the methods that have both. The methods disagree on it if two put it in opposite orders, each by more than any stated margin, and it's otherwise too close to tell if one is within that margin. Signs are counted likewise. A percentage is null where the mean size is within the margin. Agreement between methods doesn't show that they're right.", "quantities": [{"quantity": "log₁₀ K of exchange, with 12 outer waters", "methods_and_checks": ["Single points in def2-TZVPD and SMD water, with any CCSD(T) in a local approximation (DLPNO) and near its basis limit, on B3LYP-D4's structures and vibrations of the lowest forms that a learned potential proposed, at 25 °C. Any CCSD(T) has ωB97M-V's outer waters. All methods share their arrangements, which scatter by about 6 kJ/mol a solute, so small differences between members may be chance. We found too few measured constants of this sort to check it. As a rough guide, this is the check of our binding constants. Against 553 binding constants that were measured, or follow from measured constants, ωB97M-V's values with 12 outer waters were 2.5 powers of ten off on average (50% of their mean size), with a mean error of +1.8."], "members": [{"member": "n = 1", "note": "[Zr(OH)₄(H₂O)₂] + HF ⇌ [ZrF(OH)₃(H₂O)₂] + H₂O.", "ωB97M-V": 6.6, "PBE0-D3(BJ)": 5.4, "r²SCAN-D4": 5.0, "CCSD(T)": 6.4}, {"member": "n = 2", "note": "[ZrF(OH)₃(H₂O)₂] + HF ⇌ [ZrF₂(OH)₂(H₂O)₂] + H₂O.", "ωB97M-V": 9.2, "PBE0-D3(BJ)": 8.6, "r²SCAN-D4": 7.5, "CCSD(T)": 8.9}, {"member": "n = 3", "note": "[ZrF₂(OH)₂(H₂O)₂] + HF + H₂O ⇌ [ZrF₃(OH)(H₂O)₄].", "ωB97M-V": 7.0, "PBE0-D3(BJ)": 2.0, "r²SCAN-D4": 4.8, "CCSD(T)": 5.8}, {"member": "n = 4", "note": "[ZrF₃(OH)(H₂O)₄] + HF ⇌ [ZrF₄(H₂O)₄] + H₂O.", "ωB97M-V": 8.7, "PBE0-D3(BJ)": 8.1, "r²SCAN-D4": 7.8, "CCSD(T)": 8.6}], "agreement": {"margin": 0.5, "all methods": {"on_each_member's_sign": {"agree": 4, "disagree": 0}, "on_each_pair's_order": {"agree": 4, "disagree": 0, "too_close_to_tell": 2}}, "PBE0-D3(BJ) against ωB97M-V": {"on_each_member's_sign": {"agree": 4, "disagree": 0}, "on_each_pair's_order": {"agree": 4, "disagree": 0, "too_close_to_tell": 2}, "mean_difference": -1.85, "mean_absolute_difference_as_percent_of_the_mean_size": 23.5, "mean_absolute_difference_in_changes_between_members_as_percent_of_their_mean_size": 145.3}, "r²SCAN-D4 against ωB97M-V": {"on_each_member's_sign": {"agree": 4, "disagree": 0}, "on_each_pair's_order": {"agree": 4, "disagree": 0, "too_close_to_tell": 2}, "mean_difference": -1.6, "mean_absolute_difference_as_percent_of_the_mean_size": 20.3, "mean_absolute_difference_in_changes_between_members_as_percent_of_their_mean_size": 42.1}, "CCSD(T) against ωB97M-V": {"on_each_member's_sign": {"agree": 4, "disagree": 0}, "on_each_pair's_order": {"agree": 4, "disagree": 0, "too_close_to_tell": 2}, "mean_difference": -0.45, "mean_absolute_difference_as_percent_of_the_mean_size": 5.7, "mean_absolute_difference_in_changes_between_members_as_percent_of_their_mean_size": 35.8}}}, {"quantity": "log₁₀ K of exchange, with no outer waters", "methods_and_checks": ["Single points in def2-TZVPD and SMD water, with any CCSD(T) in a local approximation (DLPNO) and near its basis limit, on B3LYP-D4's structures and vibrations of the lowest forms that a learned potential proposed, at 25 °C. Each species' form was chosen by ωB97M-V, allowing for outer waters, and so needn't be its lowest without them, or in another method. We found too few measured constants of this sort to check it. As a rough guide, this is the check of our binding constants. Against 553 binding constants that were measured, or follow from measured constants, ωB97M-V's values with no outer waters were 9.3 powers of ten off on average (185% of their mean size), with a mean error of +9.3."], "members": [{"member": "n = 1", "note": "[Zr(OH)₄(H₂O)₂] + HF ⇌ [ZrF(OH)₃(H₂O)₂] + H₂O.", "ωB97M-V": 11.6, "PBE0-D3(BJ)": 11.6, "r²SCAN-D4": 12.1, "LC-ωPBE-D3(BJ)": 12.2, "CCSD(T)": 11.4}, {"member": "n = 2", "note": "[ZrF(OH)₃(H₂O)₂] + HF ⇌ [ZrF₂(OH)₂(H₂O)₂] + H₂O.", "ωB97M-V": 11.4, "PBE0-D3(BJ)": 11.1, "r²SCAN-D4": 11.5, "LC-ωPBE-D3(BJ)": 11.9, "CCSD(T)": 11.1}, {"member": "n = 3", "note": "[ZrF₂(OH)₂(H₂O)₂] + HF + H₂O ⇌ [ZrF₃(OH)(H₂O)₄].", "ωB97M-V": 5.0, "PBE0-D3(BJ)": 2.5, "r²SCAN-D4": 5.8, "LC-ωPBE-D3(BJ)": 3.0, "CCSD(T)": 3.7}, {"member": "n = 4", "note": "[ZrF₃(OH)(H₂O)₄] + HF ⇌ [ZrF₄(H₂O)₄] + H₂O.", "ωB97M-V": 10.4, "PBE0-D3(BJ)": 10.2, "r²SCAN-D4": 10.7, "LC-ωPBE-D3(BJ)": 10.8, "CCSD(T)": 10.2}], "agreement": {"margin": 0.5, "all methods": {"on_each_member's_sign": {"agree": 4, "disagree": 0}, "on_each_pair's_order": {"agree": 5, "disagree": 0, "too_close_to_tell": 1}}, "PBE0-D3(BJ) against ωB97M-V": {"on_each_member's_sign": {"agree": 4, "disagree": 0}, "on_each_pair's_order": {"agree": 5, "disagree": 0, "too_close_to_tell": 1}, "mean_difference": -0.75, "mean_absolute_difference_as_percent_of_the_mean_size": 7.8, "mean_absolute_difference_in_changes_between_members_as_percent_of_their_mean_size": 36.5}, "r²SCAN-D4 against ωB97M-V": {"on_each_member's_sign": {"agree": 4, "disagree": 0}, "on_each_pair's_order": {"agree": 5, "disagree": 0, "too_close_to_tell": 1}, "mean_difference": 0.425, "mean_absolute_difference_as_percent_of_the_mean_size": 4.4, "mean_absolute_difference_in_changes_between_members_as_percent_of_their_mean_size": 11.1}, "LC-ωPBE-D3(BJ) against ωB97M-V": {"on_each_member's_sign": {"agree": 4, "disagree": 0}, "on_each_pair's_order": {"agree": 5, "disagree": 0, "too_close_to_tell": 1}, "mean_difference": -0.125, "mean_absolute_difference_as_percent_of_the_mean_size": 9.1, "mean_absolute_difference_in_changes_between_members_as_percent_of_their_mean_size": 38.0}, "CCSD(T) against ωB97M-V": {"on_each_member's_sign": {"agree": 4, "disagree": 0}, "on_each_pair's_order": {"agree": 5, "disagree": 0, "too_close_to_tell": 1}, "mean_difference": -0.5, "mean_absolute_difference_as_percent_of_the_mean_size": 5.2, "mean_absolute_difference_in_changes_between_members_as_percent_of_their_mean_size": 16.3}}}, {"quantity": "the product's shortest bond from the centre to that ligand, in Å", "methods_and_checks": ["B3LYP-D4 in C-PCM water, with no outer waters. Each species' form was chosen by ωB97M-V, allowing for outer waters, and so needn't be its lowest without them, or in another method."], "members": [{"member": "n = 1", "note": "In [ZrF(OH)₃(H₂O)₂].", "B3LYP-D4": 1.998}, {"member": "n = 2", "note": "In [ZrF₂(OH)₂(H₂O)₂].", "B3LYP-D4": 2.008}, {"member": "n = 3", "note": "In [ZrF₃(OH)(H₂O)₄].", "B3LYP-D4": 2.017}, {"member": "n = 4", "note": "In [ZrF₄(H₂O)₄].", "B3LYP-D4": 2.008}]}]}